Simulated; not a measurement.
{"formula": "ScIrGa4", "space_group": "Cmcm", "property": "optical response and colour of a metal", "method": {"name": "r²SCAN", "program": "dft", "known_error": "In our tests on 21 metals, its reflectance near 633 nm missed the measured one by 4 percentage points in the median, but by 19 to 28 in copper, TiN and AuAl₂, and in an earlier test by 38 in VN."}, "notes": ["The spectrum is that of independent particles, without local fields or spin–orbit coupling. The free electrons' damping isn't calculated, but taken as 0.1 eV. The transitions between bands are smeared by 0.1 eV, and their lifetimes, which would smooth peaks and dips, are left out.", "A reflectance is a flat surface's at normal incidence, and the colour is that of its mirror reflection in daylight. They and ε are means over polarisations. The film is free-standing and has that mean ε, and the sunlight is AM1.5G. The sphere is far smaller than the wavelength, and a value for a range is a mean over photon energy.", "The lowest plasmon is taken as the first energy at which ε₁ rises through zero with an ε₂ under 2, or under 5 if that zero is sharp. The strongest peak of energy loss can lie far higher. Over 8 eV ε₁ often grazes zero, so the plasmon can be many eV wide, and another zero could have counted. Its energy hasn't been tested against measurement."], "structure": {"cell": {"a": 4.137, "b": 14.939, "c": 6.599}, "sites": [["Sc", "4c", 0, 0.3682, 0.25], ["Ir", "4c", 0, 0.7201, 0.25], ["Ga", "4a", 0, 0, 0], ["Ga", "4c", 0, 0.5557, 0.25], ["Ga", "8f", 0, 0.177, 0.0457]], "relaxed_in": "r²SCAN", "starting_structure": "a calculated one from the Alexandria database"}, "values": {"unscreened_plasma_energy_of_free_electrons_eV": 4.68, "least_unscreened_plasma_energy_over_polarisations_eV": 3.51, "polarisation_of_plasmon_and_onset": "along a", "lowest_plasmon_eV": 15.1, "interband_onset_eV": null, "reflectance_percent": {"450 nm": 56, "550 nm": 59, "633 nm": 59, "650 nm": 59}, "permittivity_at_633_nm": {"ε1": -1.3, "ε2": 25}, "interband_ε2": {"0.5 eV": 49, "0.75 eV": 47, "1 eV": 37, "1.25 eV": 33, "1.5 eV": 31, "2 eV": 25, "3 eV": 19, "5 eV": 9.7}, "plasmonic_quality_−ε1/ε2_at_633_nm": 0.05, "colour_CIELAB": {"L*": 81, "a*": -1, "b*": 2, "C*": 2}, "sunlight_absorbed_by_an_opaque_piece_percent": 38, "daylight_through_a_10_nm_film_percent": 18, "width_of_hyperbolic_range_eV": 0.0, "absorption_of_a_small_sphere_in_water_um2_per_um3": {"400 to 700 nm": 12, "700 to 1350 nm": 4.3}, "mean_interband_ε2_from_800_to_2500_nm": 39}, "ground_state": {"method": "r²SCAN", "program": "dft", "energy_above_hull_meV_per_atom": 71, "magnetic_order": "none"}, "notes_on_the_results": {"notes": ["The free electrons' plasma energy is 4.68 eV (5.8 along a, 3.5 along b and 4.5 along c). The plasmon is given for light polarised along a, where the crystal conducts best. That polarisation's ε₁ first rises through zero at 1.23 eV, but with an ε₂ of 30 that is too damped to count as a plasmon. The lowest zero that is sharp, or has little loss, is the plasmon at 15.10 eV.", "For light polarised along a, the ε₂ of the transitions between bands is already over 1 at 0.3 eV, the lowest energy that is looked at, so no onset is given. A clear window, in which it stays under 1 just above the plasmon, is looked for only where the plasmon lies under 5 eV.", "At 633 nm, by axis, ε is −7.9 + 25i along a, 6.0 + 24i along b and −2.2 + 27i along c. Depending on the polarisation, it reflects 63% along a, 53% along b and 60% along c, a contrast of 10 points.", "The absorption of a small sphere of it in water has no strong, clear peak between 0.5 and 5 eV, but rises to 58 μm² per μm³ by 5 eV. The sphere's plasmon needs ε₁ near −3.5 and a small ε₂.", "From 0.99 eV to 2.87 eV, ε₁ is negative for one polarisation and positive for another, and that is the widest of several such stretches. But to count as hyperbolic it has to be larger in size than ε₂ in both, and no such range is 0.05 eV wide. Within that stretch it comes nearest at 1.79 eV, where ε is −9.2 + 32i along a, 7.0 + 24i along b and −2.2 + 28i along c."]}, "run_times": {"this_property": ["r²SCAN single point with independent-particle optics (12 atoms, 360 k-points, 180-point k-mesh for the optics, 163 bands, k·p interpolation between the k-points): 2.0 min on 4 vCPUs (AMD EPYC)."]}}